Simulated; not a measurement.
{"formula": "Pd6PtGe", "space_group": "Cmmm", "property": "orbital make-up of the electronic states", "method": {"name": "r²SCAN, with Löwdin's projections of the states", "program": "our DFT code", "known_error": "In our tests on 61 crystals, our DFT code and VASP agreed within 0.05 eV on a centre and 1 point on a share nine times in ten, but another choice of orbitals often changes a share by 10 to 60% of itself, and typically moves a centre by 0.1 eV, or by 0.3 for an early metal's d and 0.7 for a metal's p."}, "notes": ["Our DFT code projects the states on free atoms' orbitals, made orthogonal by Löwdin's method, and our own script averages over energy, so counts and shares are approximate.", "A shell's centre is the mean energy of the middle 80% of its filled states, over all its element's atoms, and its marks are the means around their 10% and 90% points. Its count includes its share of the bonds, so a formally empty shell has one too.", "Energies are from the Fermi level, and states are counted down to −12 eV, or −17 for Ge 4s and Ge 4p. A shell may have gaps between its marks, so its centre is a mean and needn't be a level. Weight in a distant band can pull a mark far out, and the centre too.", "Densities of states are of both spins, and are converged to about 5%, except beside narrow peaks and in dips. Those at the Fermi level are averaged over about 0.1 eV, so beside a steep edge they take in its tail.", "The rest of the states lies in shells that aren't named, such as most elements' outer s, or in no orbital, as between the atoms. Most metals' empty p shells aren't projected on, so their neighbours' counts and shares take in part of that weight.", "These states are calculated without spin–orbit coupling, which would split Pt 5d."], "structure": {"cell": {"a": 7.318, "b": 8.217, "c": 3.978}, "sites": [["Pd", "4e", 0.25, 0.25, 0], ["Pd", "4h", 0.288, 0, 0.5], ["Pd", "4j", 0, 0.2224, 0.5], ["Pt", "2a", 0, 0, 0], ["Ge", "2b", 0.5, 0, 0]], "relaxed_in": "r²SCAN", "starting_structure": "a calculated one from the Alexandria database"}, "values": {"filled_shells": {"Pd 4d": {"electrons_per_atom": 9.3, "centre_eV": -2.78, "lower_mark_eV": -5.0, "upper_mark_eV": -0.7}, "Pt 5d": {"electrons_per_atom": 9.0, "centre_eV": -2.84, "lower_mark_eV": -5.1, "upper_mark_eV": -0.5}, "Ge 4s": {"electrons_per_atom": 1.4, "centre_eV": -9.29, "lower_mark_eV": -10.4, "upper_mark_eV": -2.5}, "Ge 4p": {"electrons_per_atom": 2.5, "centre_eV": -4.44, "lower_mark_eV": -6.0, "upper_mark_eV": -1.5}}, "states_at_the_fermi_level_per_eV_per_atom": 0.87, "mean_states_per_eV_per_atom_in_ranges_from_the_fermi_level": {"−1.5 to 0 eV": 1.39, "−0.3 to 0 eV": 1.02, "0 to 0.3 eV": 0.72, "0 to 1.5 eV": 0.41}, "shares_at_the_fermi_level_percent": {"Pd 4d": 65, "Pt 5d": 23, "Ge 4p": 3, "Ge 4s": 2, "the rest": 8}, "states_at_the_fermi_level_per_eV_per_atom_of_its_element": {"Pd 4d": 0.75, "Pt 5d": 1.58, "Ge 4s": 0.14, "Ge 4p": 0.22}}, "ground_state": {"method": "r²SCAN", "program": "our DFT code", "energy_above_hull_meV_per_atom": 52, "magnetic_order": "none"}, "notes_on_the_results": {"notes": ["Within 1.5 eV of the Fermi level the density of states, per eV and atom and averaged over about 0.1 eV, is highest (1.73) at −0.70 eV. Within 1.5 eV of the Fermi level it is lowest (0.24) at the upper end of that range."]}, "run_times": {"this_property": ["Our DFT code, r²SCAN single point with density of states (8 atoms, 441 k-points, 2,448-point k-mesh for the density of states): 18 s on 16 vCPUs (AMD EPYC)."]}}